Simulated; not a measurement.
{"material": "amorphous Al₀.₇Ta₀.₃O₁.₅₄N₀.₁₇ on GaN", "family": "amorphous insulators on GaN and silicon carbide", "design": {"channel": "GaN", "host": "Al", "guest": "Ta", "share": 0.3, "nitrogen": 0.1}, "what": "one periodic stack of amorphous Al₀.₇Ta₀.₃O₁.₅₄N₀.₁₇ and GaN(0001), with two interfaces", "formula": "Al31Ga120Ta13H18N128O76", "method": "Quenched from the melt with the learned potential PET-MAD, and partly relaxed in r²SCAN with the channel's inner planes held. The barriers use this stack's line-up, HSE06 edges for the channel, and dielectric-dependent PBE0 edges for the vibrating glass. The channel is two mirrored halves, whose backs are capped with hydrogen and face each other across a gap.", "check_against_measurements": {"summary": "Barriers for holes were compared with 18 photoemission values from three groups, mostly of simple oxides on GaN. A change of insulator within one group's values was 0.63 eV off, against 1.03 eV for predicting no change, but among the metal oxides alone it was hardly better than predicting no change. Barriers for electrons failed the same check (1.6 eV off, no better than no change), and oxynitrides, the interface's own dipole and the other properties are unchecked.", "properties": {"barrier for holes": {"bar": "missed, with an error in a change of 0.63 eV, where 0.5 was allowed and predicting no change gives 1.03", "least_change_taken_as_resolved": "0.65 eV"}}, "failed": {"barrier for electrons": "an error in a change of 1.63 eV, against a bar of 0.50 and 1.60 for predicting no change"}}, "known_limit": "Against 12 measured cases on GaN and SiC, ten of this method's conduction edges were within about 0.8 eV, as often high as low. MgO's was about 3 eV too low, and that of an oxide of Al and Ti 1.5 eV too high. So a change in the barrier for electrons between insulators was no better than predicting none.", "caveats": ["By our own rule, a cell is partly crystallised if its cations' strongest Bragg peak is over half a perfect crystal's. Glassy ones have 0.15 to 0.4 of it, and some lie between.", "The hybrid's gaps of these glasses can miss those of real films by about 2 eV either way. Silica's is 9.9 eV against a measured 8.9 (Afanas'ev and Stesmans, 2000), and MgO's barriers on GaN are 2.3 eV for holes and 0.1 for electrons, against a measured 1.2 and 2.8 (Supardan and colleagues, 2019)."], "against_photoemission": "This very pair wasn't compared. In the check's Al₂O₃ on GaN, the insulator's conduction edge over the channel's valence edge is 0.13 eV above the median of 3 series of measurements (whose values span 0.8 eV), and the barrier for holes is within 0.1 eV of the median of 2 series of measurements (whose values span 0.8 eV). Nitrogen moves the valence edge, and this design may miss by another amount.", "quench_ps": 13.8, "partly_crystallised": false, "strongest_bragg_peak_of_the_cations": 0.232, "barriers_ev": {"electrons": 1.901, "holes": 1.021}, "r2scan_gap_at_one_k_point_ev": 1.728, "largest_force_left_ev_angstrom": 0.12, "structure_from_learned_potential": {"lattice_angstrom": [[9.567, 5.524, 0.0], [-9.567, 5.524, 0.0], [0.0, 0.0, 45.687]], "sites_fractional": [["Ga", 0.9924, 0.4995, 0.6145], ["Ga", 0.1632, 0.8357, 0.6132], ["Ga", 0.997, 0.9993, 0.6148], ["Ga", 0.1635, 0.3322, 0.6117], ["Ga", 0.3268, 0.6663, 0.6121], ["Ga", 0.3343, 0.1648, 0.6134], ["Ga", 0.4944, 0.5008, 0.613], ["Ga", 0.6807, 0.8338, 0.6135], ["Ga", 0.4978, 0.9988, 0.6126], ["Ga", 0.6651, 0.3334, 0.6168], ["Ga", 0.824, 0.6597, 0.6147], ["Ga", 0.832, 0.1685, 0.6152], ["N", 0.1609, 0.6654, 0.5992], ["N", 0.3321, 0.9986, 0.5989], ["N", 0.1647, 0.1649, 0.5996], ["N", 0.3297, 0.5005, 0.5991], ["N", 0.5044, 0.831, 0.6024], ["N", 0.5015, 0.3362, 0.6013], ["N", 0.6614, 0.6627, 0.599], ["N", 0.835, 0.0048, 0.5998], ["N", 0.6646, 0.1681, 0.6007], ["N", 0.8278, 0.4953, 0.5998], ["N", 0.9917, 0.8301, 0.6007], ["N", 0.9982, 0.3359, 0.6006], ["Ga", 0.165, 0.6661, 0.557], ["Ga", 0.3329, 0.9997, 0.5568], ["Ga", 0.1662, 0.1657, 0.5572], ["Ga", 0.3331, 0.5, 0.5566], ["Ga", 0.5012, 0.8331, 0.5577], ["Ga", 0.5012, 0.3338, 0.5578], ["Ga", 0.6664, 0.6661, 0.5568], ["Ga", 0.8342, 0.0013, 0.5572], ["Ga", 0.6671, 0.168, 0.5578], ["Ga", 0.8324, 0.499, 0.5575], ["Ga", 0.9985, 0.8328, 0.5577], ["Ga", 0.9993, 0.3339, 0.5575], ["N", 0.0, 0.5, 0.5433], ["N", 0.1667, 0.8333, 0.5433], ["N", 0.0, 0.0, 0.5433], ["N", 0.1667, 0.3333, 0.5433], ["N", 0.3333, 0.6667, 0.5433], ["N", 0.3333, 0.1667, 0.5433], ["N", 0.5, 0.5, 0.5433], ["N", 0.6667, 0.8333, 0.5433], ["N", 0.5, 0.0, 0.5433], ["N", 0.6667, 0.3333, 0.5433], ["N", 0.8333, 0.6667, 0.5433], ["N", 0.8333, 0.1667, 0.5433], ["Ga", 0.0, 0.5, 0.5004], ["Ga", 0.1667, 0.8333, 0.5004], ["Ga", 0.0, 0.0, 0.5004], ["Ga", 0.1667, 0.3333, 0.5004], ["Ga", 0.3333, 0.6667, 0.5004], ["Ga", 0.3333, 0.1667, 0.5004], ["Ga", 0.5, 0.5, 0.5004], ["Ga", 0.6667, 0.8333, 0.5004], ["Ga", 0.5, 0.0, 0.5004], ["Ga", 0.6667, 0.3333, 0.5004], ["Ga", 0.8333, 0.6667, 0.5004], ["Ga", 0.8333, 0.1667, 0.5004], ["N", 0.1667, 0.6667, 0.4864], ["N", 0.3333, 1.0, 0.4864], ["N", 0.1667, 0.1667, 0.4864], ["N", 0.3333, 0.5, 0.4864], ["N", 0.5, 0.8333, 0.4864], ["N", 0.5, 0.3333, 0.4864], ["N", 0.6667, 0.6667, 0.4864], ["N", 0.8333, 1.0, 0.4864], ["N", 0.6667, 0.1667, 0.4864], ["N", 0.8333, 0.5, 0.4864], ["N", 0.0, 0.8333, 0.4864], ["N", 1.0, 0.3333, 0.4864], ["Ga", 0.1667, 0.6667, 0.4436], ["Ga", 0.3333, 1.0, 0.4436], ["Ga", 0.1667, 0.1667, 0.4436], ["Ga", 0.3333, 0.5, 0.4436], ["Ga", 0.5, 0.8333, 0.4436], ["Ga", 0.5, 0.3333, 0.4436], ["Ga", 0.6667, 0.6667, 0.4436], ["Ga", 0.8333, 1.0, 0.4436], ["Ga", 0.6667, 0.1667, 0.4436], ["Ga", 0.8333, 0.5, 0.4436], ["Ga", 0.0, 0.8333, 0.4436], ["Ga", 1.0, 0.3333, 0.4436], ["N", 0.0, 0.5, 0.4296], ["N", 0.1667, 0.8333, 0.4296], ["N", 0.0, 0.0, 0.4296], ["N", 0.1667, 0.3333, 0.4296], ["N", 0.3333, 0.6667, 0.4296], ["N", 0.3333, 0.1667, 0.4296], ["N", 0.5, 0.5, 0.4296], ["N", 0.6667, 0.8333, 0.4296], ["N", 0.5, 0.0, 0.4296], ["N", 0.6667, 0.3333, 0.4296], ["N", 0.8333, 0.6667, 0.4296], ["N", 0.8333, 0.1667, 0.4296], ["Ga", 0.0, 0.5, 0.3867], ["Ga", 0.1667, 0.8333, 0.3867], ["Ga", 0.0, 0.0, 0.3867], ["Ga", 0.1667, 0.3333, 0.3867], ["Ga", 0.3333, 0.6667, 0.3867], ["Ga", 0.3333, 0.1667, 0.3867], ["Ga", 0.5, 0.5, 0.3867], ["Ga", 0.6667, 0.8333, 0.3867], ["Ga", 0.5, 0.0, 0.3867], ["Ga", 0.6667, 0.3333, 0.3867], ["Ga", 0.8333, 0.6667, 0.3867], ["Ga", 0.8333, 0.1667, 0.3867], ["N", 0.1667, 0.6667, 0.3727], ["N", 0.3333, 1.0, 0.3727], ["N", 0.1667, 0.1667, 0.3727], ["N", 0.3333, 0.5, 0.3727], ["N", 0.5, 0.8333, 0.3727], ["N", 0.5, 0.3333, 0.3727], ["N", 0.6667, 0.6667, 0.3727], ["N", 0.8333, 1.0, 0.3727], ["N", 0.6667, 0.1667, 0.3727], ["N", 0.8333, 0.5, 0.3727], ["N", 0.0, 0.8333, 0.3727], ["N", 1.0, 0.3333, 0.3727], ["H", 0.3333, 1.0, 0.3504], ["H", 0.1667, 0.1667, 0.3504], ["H", 0.3333, 0.5, 0.3504], ["H", 0.5, 0.8333, 0.3504], ["H", 0.6667, 0.6667, 0.3504], ["H", 0.6667, 0.1667, 0.3504], ["H", 0.8333, 0.5, 0.3504], ["H", 0.0, 0.8333, 0.3504], ["H", 1.0, 0.3333, 0.3504], ["Ga", 0.001, 0.5052, 0.9996], ["Ga", 0.1684, 0.8372, 0.0013], ["Ga", 0.0049, 0.0049, 0.9986], ["Ga", 0.1709, 0.3442, 0.0026], ["Ga", 0.3335, 0.6719, 0.9993], ["Ga", 0.3327, 0.1742, 0.0007], ["Ga", 0.5094, 0.5068, 0.0004], ["Ga", 0.6654, 0.8316, 0.9985], ["Ga", 0.5095, 0.0071, 0.0006], ["Ga", 0.672, 0.3382, 0.0028], ["Ga", 0.842, 0.68, 0.0009], ["Ga", 0.8418, 0.1746, 0.9979], ["N", 0.1687, 0.6693, 0.0146], ["N", 0.3396, 0.0076, 0.0125], ["N", 0.1667, 0.1733, 0.0144], ["N", 0.3432, 0.5098, 0.0137], ["N", 0.5017, 0.836, 0.0139], ["N", 0.5023, 0.3362, 0.0148], ["N", 0.672, 0.6729, 0.0148], ["N", 0.834, 0.0019, 0.0111], ["N", 0.6754, 0.172, 0.0143], ["N", 0.8368, 0.5094, 0.0143], ["N", 0.0067, 0.8438, 0.0156], ["N", 0.0011, 0.3393, 0.0152], ["Ga", 0.1669, 0.6663, 0.0569], ["Ga", 0.3344, 0.001, 0.0564], ["Ga", 0.1661, 0.1669, 0.057], ["Ga", 0.3354, 0.5022, 0.0567], ["Ga", 0.5003, 0.833, 0.0565], ["Ga", 0.5001, 0.3338, 0.0572], ["Ga", 0.6675, 0.6678, 0.057], ["Ga", 0.8334, 0.0001, 0.0555], ["Ga", 0.6684, 0.167, 0.0569], ["Ga", 0.8347, 0.502, 0.057], ["Ga", 0.0007, 0.8348, 0.0574], ["Ga", 0.9993, 0.3338, 0.0571], ["N", 0.0, 0.5, 0.0709], ["N", 0.1667, 0.8333, 0.0709], ["N", 0.0, 0.0, 0.0709], ["N", 0.1667, 0.3333, 0.0709], ["N", 0.3333, 0.6667, 0.0709], ["N", 0.3333, 0.1667, 0.0709], ["N", 0.5, 0.5, 0.0709], ["N", 0.6667, 0.8333, 0.0709], ["N", 0.5, 0.0, 0.0709], ["N", 0.6667, 0.3333, 0.0709], ["N", 0.8333, 0.6667, 0.0709], ["N", 0.8333, 0.1667, 0.0709], ["Ga", 0.0, 0.5, 0.1137], ["Ga", 0.1667, 0.8333, 0.1137], ["Ga", 0.0, 0.0, 0.1137], ["Ga", 0.1667, 0.3333, 0.1137], ["Ga", 0.3333, 0.6667, 0.1137], ["Ga", 0.3333, 0.1667, 0.1137], ["Ga", 0.5, 0.5, 0.1137], ["Ga", 0.6667, 0.8333, 0.1137], ["Ga", 0.5, 0.0, 0.1137], ["Ga", 0.6667, 0.3333, 0.1137], ["Ga", 0.8333, 0.6667, 0.1137], ["Ga", 0.8333, 0.1667, 0.1137], ["N", 0.1667, 0.6667, 0.1277], ["N", 0.3333, 1.0, 0.1277], ["N", 0.1667, 0.1667, 0.1277], ["N", 0.3333, 0.5, 0.1277], ["N", 0.5, 0.8333, 0.1277], ["N", 0.5, 0.3333, 0.1277], ["N", 0.6667, 0.6667, 0.1277], ["N", 0.8333, 1.0, 0.1277], ["N", 0.6667, 0.1667, 0.1277], ["N", 0.8333, 0.5, 0.1277], ["N", 0.0, 0.8333, 0.1277], ["N", 1.0, 0.3333, 0.1277], ["Ga", 0.1667, 0.6667, 0.1705], ["Ga", 0.3333, 1.0, 0.1705], ["Ga", 0.1667, 0.1667, 0.1705], ["Ga", 0.3333, 0.5, 0.1705], ["Ga", 0.5, 0.8333, 0.1705], ["Ga", 0.5, 0.3333, 0.1705], ["Ga", 0.6667, 0.6667, 0.1705], ["Ga", 0.8333, 1.0, 0.1705], ["Ga", 0.6667, 0.1667, 0.1705], ["Ga", 0.8333, 0.5, 0.1705], ["Ga", 0.0, 0.8333, 0.1705], ["Ga", 1.0, 0.3333, 0.1705], ["N", 0.0, 0.5, 0.1846], ["N", 0.1667, 0.8333, 0.1846], ["N", 0.0, 0.0, 0.1846], ["N", 0.1667, 0.3333, 0.1846], ["N", 0.3333, 0.6667, 0.1846], ["N", 0.3333, 0.1667, 0.1846], ["N", 0.5, 0.5, 0.1846], ["N", 0.6667, 0.8333, 0.1846], ["N", 0.5, 0.0, 0.1846], ["N", 0.6667, 0.3333, 0.1846], ["N", 0.8333, 0.6667, 0.1846], ["N", 0.8333, 0.1667, 0.1846], ["Ga", 0.0, 0.5, 0.2274], ["Ga", 0.1667, 0.8333, 0.2274], ["Ga", 0.0, 0.0, 0.2274], ["Ga", 0.1667, 0.3333, 0.2274], ["Ga", 0.3333, 0.6667, 0.2274], ["Ga", 0.3333, 0.1667, 0.2274], ["Ga", 0.5, 0.5, 0.2274], ["Ga", 0.6667, 0.8333, 0.2274], ["Ga", 0.5, 0.0, 0.2274], ["Ga", 0.6667, 0.3333, 0.2274], ["Ga", 0.8333, 0.6667, 0.2274], ["Ga", 0.8333, 0.1667, 0.2274], ["N", 0.1667, 0.6667, 0.2414], ["N", 0.3333, 1.0, 0.2414], ["N", 0.1667, 0.1667, 0.2414], ["N", 0.3333, 0.5, 0.2414], ["N", 0.5, 0.8333, 0.2414], ["N", 0.5, 0.3333, 0.2414], ["N", 0.6667, 0.6667, 0.2414], ["N", 0.8333, 1.0, 0.2414], ["N", 0.6667, 0.1667, 0.2414], ["N", 0.8333, 0.5, 0.2414], ["N", 0.0, 0.8333, 0.2414], ["N", 1.0, 0.3333, 0.2414], ["H", 0.3333, 1.0, 0.2637], ["H", 0.1667, 0.1667, 0.2637], ["H", 0.3333, 0.5, 0.2637], ["H", 0.5, 0.8333, 0.2637], ["H", 0.6667, 0.6667, 0.2637], ["H", 0.6667, 0.1667, 0.2637], ["H", 0.8333, 0.5, 0.2637], ["H", 0.0, 0.8333, 0.2637], ["H", 1.0, 0.3333, 0.2637], ["Al", 0.2582, 0.0922, 0.7172], ["O", 0.3781, 0.0764, 0.8677], ["Ta", 0.2437, 0.9093, 0.8898], ["N", 0.241, 0.7712, 0.8612], ["O", 0.4783, 0.5432, 0.6541], ["O", 0.6343, 0.4894, 0.7028], ["Al", 0.3086, 0.679, 0.7189], ["Al", 0.1314, 0.671, 0.7711], ["O", 0.6672, 0.7521, 0.7999], ["O", 0.6663, 0.332, 0.9623], ["O", 0.5612, 0.0053, 0.9614], ["O", 0.0093, 0.2871, 0.7077], ["O", 0.8377, 0.4161, 0.7113], ["O", 0.0456, 0.0163, 0.9589], ["O", 0.8419, 0.2175, 0.8611], ["Al", 0.4441, 0.5429, 0.8759], ["N", 0.5585, 0.1547, 0.8109], ["O", 0.3107, 0.2541, 0.805], ["Ta", 0.661, 0.6001, 0.7377], ["O", 0.0786, 0.7503, 0.9128], ["O", 0.6602, 0.3396, 0.8607], ["Al", 0.6653, 0.6442, 0.8291], ["O", 0.7931, 0.0619, 0.8058], ["O", 0.0981, 0.9431, 0.7049], ["O", 0.3237, 0.7071, 0.9585], ["O", 0.4948, 0.2633, 0.914], ["O", 0.5062, 0.4612, 0.7574], ["Al", 0.3107, 0.5042, 0.6676], ["Ta", 0.1989, 0.0742, 0.7926], ["Al", 0.9794, 0.4738, 0.8172], ["O", 0.8113, 0.4215, 0.8049], ["Al", 0.4846, 0.2592, 0.8775], ["O", 0.8239, 0.9424, 0.8585], ["O", 0.3365, 0.1757, 0.6528], ["Ta", 0.0364, 0.364, 0.9373], ["Al", 0.826, 0.3586, 0.8742], ["O", 0.0736, 0.8805, 0.8612], ["O", 0.1683, 0.6955, 0.7033], ["Al", 0.0691, 0.7751, 0.7163], ["O", 0.6046, 0.8721, 0.9048], ["O", 0.556, 0.5043, 0.9612], ["O", 0.8239, 0.7985, 0.7509], ["O", 0.7214, 0.2215, 0.7608], ["Al", 0.1522, 0.415, 0.7833], ["Ta", 0.4981, 0.8521, 0.9377], ["O", 0.1954, 0.3381, 0.6526], ["N", 0.4841, 0.8852, 0.7954], ["O", 0.5629, 0.9581, 0.8538], ["O", 0.9746, 0.5233, 0.6557], ["O", 0.681, 0.0875, 0.7025], ["O", 0.8528, 0.999, 0.7007], ["O", 0.7938, 0.8235, 0.6472], ["O", 0.8192, 0.6916, 0.8463], ["O", 0.2725, 0.6276, 0.6523], ["Al", 0.6336, 0.5964, 0.6737], ["O", 0.7456, 0.5664, 0.6507], ["O", 0.8579, 0.7357, 0.962], ["O", 0.7442, 0.5301, 0.9225], ["O", 0.0872, 0.7777, 0.7531], ["Ta", 0.8419, 0.4074, 0.7528], ["O", 0.1471, 0.2638, 0.9143], ["O", 0.2294, 0.2259, 0.7034], ["Al", 0.6435, 0.8703, 0.8671], ["O", 0.5606, 0.6835, 0.8538], ["Ta", 0.8994, 0.8696, 0.683], ["Ta", 0.6447, 0.8779, 0.7187], ["O", 0.1701, 0.0104, 0.9145], ["O", 0.2624, 0.4911, 0.8706], ["O", 0.9142, 0.6968, 0.6938], ["Al", 0.121, 0.7899, 0.8357], ["O", 0.8593, 0.3554, 0.9115], ["Ta", 0.5625, 0.1359, 0.6814], ["O", 0.4197, 0.1107, 0.7062], ["O", 0.8943, 0.2146, 0.9584], ["N", 0.6941, 0.7422, 0.6999], ["N", 0.7107, 0.9741, 0.7557], ["O", 0.1394, 0.8149, 0.9622], ["O", 0.2543, 0.083, 0.7552], ["N", 0.0415, 0.3425, 0.8161], ["O", 0.4633, 0.8232, 0.7058], ["O", 0.7784, 0.5406, 0.7551], ["O", 0.8598, 0.809, 0.9094], ["Al", 0.8986, 0.8368, 0.8697], ["O", 0.6219, 0.7823, 0.9583], ["Al", 0.163, 0.5846, 0.8747], ["Ta", 0.6976, 0.6661, 0.9323], ["O", 0.155, 0.8183, 0.6521], ["Al", 0.1846, 0.1478, 0.9368], ["Al", 0.8184, 0.4951, 0.6785], ["O", 0.3375, 0.2228, 0.9608], ["Al", 0.4239, 0.4254, 0.7915], ["N", 0.9926, 0.5066, 0.9581], ["Al", 0.2108, 0.3059, 0.8772], ["Al", 0.1456, 0.677, 0.9404], ["Al", 0.1696, 0.3334, 0.7214], ["Al", 0.5161, 0.3357, 0.9471], ["O", 0.5392, 0.6011, 0.9084], ["O", 0.0936, 0.1744, 0.8548], ["O", 0.237, 0.9451, 0.8129], ["O", 0.542, 0.7065, 0.7461], ["Al", 0.4442, 0.7153, 0.7783], ["O", 0.1897, 0.3221, 0.7584], ["O", 0.3624, 0.8818, 0.9163], ["Ta", 0.9361, 0.1667, 0.8359], ["O", 0.1487, 0.5492, 0.9132], ["O", 0.2932, 0.691, 0.757], ["O", 0.394, 0.3596, 0.8712], ["Ta", 0.807, 0.9086, 0.7801], ["Al", 0.8153, 0.4363, 0.9395], ["Al", 0.8659, 0.1649, 0.6902], ["O", 0.3482, 0.5375, 0.7942], ["O", 0.6689, 0.3099, 0.6602], ["Al", 0.196, 0.186, 0.6657], ["O", 0.8333, 0.1692, 0.654], ["N", 0.0312, 0.4776, 0.767], ["Al", 0.0236, 0.8536, 0.9379], ["O", 0.49, 0.005, 0.653], ["O", 0.987, 0.4981, 0.8579], ["O", 0.2864, 0.5131, 0.7057], ["O", 0.0061, 0.0161, 0.7947], ["O", 0.0339, 0.0344, 0.6559], ["Al", 0.6462, 0.3436, 0.8206], ["Ta", 0.4466, 0.9751, 0.8269], ["Al", 0.6519, 0.071, 0.7844], ["O", 0.5727, 0.4652, 0.816], ["O", 0.1733, 0.3899, 0.9637], ["O", 0.087, 0.6607, 0.8091], ["Al", 0.1415, 0.6677, 0.6653]]}, "structure_after_r2scan": {"lattice_angstrom": [[9.567, 5.524, 0.0], [-9.567, 5.524, 0.0], [0.0, 0.0, 45.687]], "sites_fractional": [["Ga", 0.9923, 0.4974, 0.6143], ["Ga", 0.1632, 0.8333, 0.6133], ["Ga", 0.9953, 0.9953, 0.6153], ["Ga", 0.1628, 0.329, 0.6116], ["Ga", 0.3269, 0.6639, 0.6123], ["Ga", 0.3336, 0.1628, 0.6133], ["Ga", 0.4936, 0.4981, 0.6129], ["Ga", 0.6804, 0.8318, 0.6137], ["Ga", 0.4982, 0.9976, 0.6129], ["Ga", 0.6649, 0.3316, 0.6167], ["Ga", 0.8222, 0.6581, 0.6155], ["Ga", 0.8303, 0.1651, 0.6154], ["N", 0.1612, 0.6631, 0.5991], ["N", 0.3322, 0.9965, 0.599], ["N", 0.1633, 0.1618, 0.5995], ["N", 0.3289, 0.4981, 0.599], ["N", 0.504, 0.8294, 0.6024], ["N", 0.5011, 0.3342, 0.601], ["N", 0.6605, 0.6603, 0.5991], ["N", 0.8348, 0.0027, 0.5998], ["N", 0.6644, 0.1665, 0.6005], ["N", 0.8279, 0.4946, 0.6], ["N", 0.9916, 0.8274, 0.6008], ["N", 0.997, 0.333, 0.6008], ["Ga", 0.1651, 0.666, 0.557], ["Ga", 0.3329, 0.9995, 0.5569], ["Ga", 0.1659, 0.1652, 0.5572], ["Ga", 0.333, 0.4997, 0.5566], ["Ga", 0.5013, 0.8331, 0.5578], ["Ga", 0.5012, 0.3336, 0.5578], ["Ga", 0.6665, 0.6659, 0.5569], ["Ga", 0.8344, 0.0011, 0.5573], ["Ga", 0.667, 0.1677, 0.5578], ["Ga", 0.8323, 0.4991, 0.5576], ["Ga", 0.9984, 0.8324, 0.558], ["Ga", 0.9991, 0.3336, 0.5577], ["N", 0.0, 0.5, 0.5433], ["N", 0.1667, 0.8333, 0.5433], ["N", 0.0, 0.0, 0.5433], ["N", 0.1667, 0.3333, 0.5433], ["N", 0.3333, 0.6667, 0.5433], ["N", 0.3333, 0.1667, 0.5433], ["N", 0.5, 0.5, 0.5433], ["N", 0.6667, 0.8333, 0.5433], ["N", 0.5, 0.0, 0.5433], ["N", 0.6667, 0.3333, 0.5433], ["N", 0.8333, 0.6667, 0.5433], ["N", 0.8333, 0.1667, 0.5433], ["Ga", 0.0, 0.5, 0.5004], ["Ga", 0.1667, 0.8333, 0.5004], ["Ga", 0.0, 0.0, 0.5004], ["Ga", 0.1667, 0.3333, 0.5004], ["Ga", 0.3333, 0.6667, 0.5004], ["Ga", 0.3333, 0.1667, 0.5004], ["Ga", 0.5, 0.5, 0.5004], ["Ga", 0.6667, 0.8333, 0.5004], ["Ga", 0.5, 0.0, 0.5004], ["Ga", 0.6667, 0.3333, 0.5004], ["Ga", 0.8333, 0.6667, 0.5004], ["Ga", 0.8333, 0.1667, 0.5004], ["N", 0.1667, 0.6667, 0.4864], ["N", 0.3333, 1.0, 0.4864], ["N", 0.1667, 0.1667, 0.4864], ["N", 0.3333, 0.5, 0.4864], ["N", 0.5, 0.8333, 0.4864], ["N", 0.5, 0.3333, 0.4864], ["N", 0.6667, 0.6667, 0.4864], ["N", 0.8333, 1.0, 0.4864], ["N", 0.6667, 0.1667, 0.4864], ["N", 0.8333, 0.5, 0.4864], ["N", 0.0, 0.8333, 0.4864], ["N", 1.0, 0.3333, 0.4864], ["Ga", 0.1667, 0.6667, 0.4436], ["Ga", 0.3333, 1.0, 0.4436], ["Ga", 0.1667, 0.1667, 0.4436], ["Ga", 0.3333, 0.5, 0.4436], ["Ga", 0.5, 0.8333, 0.4436], ["Ga", 0.5, 0.3333, 0.4436], ["Ga", 0.6667, 0.6667, 0.4436], ["Ga", 0.8333, 1.0, 0.4436], ["Ga", 0.6667, 0.1667, 0.4436], ["Ga", 0.8333, 0.5, 0.4436], ["Ga", 0.0, 0.8333, 0.4436], ["Ga", 1.0, 0.3333, 0.4436], ["N", 0.0, 0.5, 0.4296], ["N", 0.1667, 0.8333, 0.4296], ["N", 0.0, 0.0, 0.4296], ["N", 0.1667, 0.3333, 0.4296], ["N", 0.3333, 0.6667, 0.4296], ["N", 0.3333, 0.1667, 0.4296], ["N", 0.5, 0.5, 0.4296], ["N", 0.6667, 0.8333, 0.4296], ["N", 0.5, 0.0, 0.4296], ["N", 0.6667, 0.3333, 0.4296], ["N", 0.8333, 0.6667, 0.4296], ["N", 0.8333, 0.1667, 0.4296], ["Ga", 0.0, 0.5, 0.3867], ["Ga", 0.1667, 0.8333, 0.3867], ["Ga", 0.0, 0.0, 0.3867], ["Ga", 0.1667, 0.3333, 0.3867], ["Ga", 0.3333, 0.6667, 0.3867], ["Ga", 0.3333, 0.1667, 0.3867], ["Ga", 0.5, 0.5, 0.3867], ["Ga", 0.6667, 0.8333, 0.3867], ["Ga", 0.5, 0.0, 0.3867], ["Ga", 0.6667, 0.3333, 0.3867], ["Ga", 0.8333, 0.6667, 0.3867], ["Ga", 0.8333, 0.1667, 0.3867], ["N", 0.1667, 0.6667, 0.3727], ["N", 0.3333, 1.0, 0.3727], ["N", 0.1667, 0.1667, 0.3727], ["N", 0.3333, 0.5, 0.3727], ["N", 0.5, 0.8333, 0.3727], ["N", 0.5, 0.3333, 0.3727], ["N", 0.6667, 0.6667, 0.3727], ["N", 0.8333, 1.0, 0.3727], ["N", 0.6667, 0.1667, 0.3727], ["N", 0.8333, 0.5, 0.3727], ["N", 0.0, 0.8333, 0.3727], ["N", 1.0, 0.3333, 0.3727], ["H", 0.3333, 1.0, 0.3504], ["H", 0.1667, 0.1667, 0.3504], ["H", 0.3333, 0.5, 0.3504], ["H", 0.5, 0.8333, 0.3504], ["H", 0.6667, 0.6667, 0.3504], ["H", 0.6667, 0.1667, 0.3504], ["H", 0.8333, 0.5, 0.3504], ["H", 0.0, 0.8333, 0.3504], ["H", 1.0, 0.3333, 0.3504], ["Ga", 0.9996, 0.5016, 0.9993], ["Ga", 0.167, 0.8333, 0.0009], ["Ga", 0.0038, 0.0013, 0.9986], ["Ga", 0.1699, 0.3411, 0.0025], ["Ga", 0.3323, 0.6684, 0.9995], ["Ga", 0.3315, 0.1711, 0.0005], ["Ga", 0.5084, 0.5033, 0.0003], ["Ga", 0.6634, 0.8274, 0.9986], ["Ga", 0.5084, 0.0037, 0.0], ["Ga", 0.6708, 0.3352, 0.0027], ["Ga", 0.8403, 0.6765, 0.0008], ["Ga", 0.8408, 0.1711, 0.9982], ["N", 0.1675, 0.6661, 0.0146], ["N", 0.3385, 0.0045, 0.0123], ["N", 0.1658, 0.1705, 0.0142], ["N", 0.3422, 0.5067, 0.0136], ["N", 0.5008, 0.8334, 0.0139], ["N", 0.501, 0.3329, 0.0148], ["N", 0.6708, 0.6695, 0.0148], ["N", 0.8329, 0.9985, 0.0112], ["N", 0.6741, 0.1685, 0.0141], ["N", 0.8356, 0.5063, 0.0142], ["N", 0.0055, 0.8403, 0.0154], ["N", 0.0006, 0.3365, 0.0152], ["Ga", 0.1666, 0.666, 0.0568], ["Ga", 0.3342, 0.0006, 0.0561], ["Ga", 0.1659, 0.1666, 0.0569], ["Ga", 0.3352, 0.5018, 0.0566], ["Ga", 0.5001, 0.8328, 0.0565], ["Ga", 0.4998, 0.3334, 0.0571], ["Ga", 0.6673, 0.6673, 0.0569], ["Ga", 0.8332, 0.9996, 0.0554], ["Ga", 0.6682, 0.1664, 0.0568], ["Ga", 0.8345, 0.5017, 0.0568], ["Ga", 0.0005, 0.8344, 0.0572], ["Ga", 0.9993, 0.3337, 0.0571], ["N", 0.0, 0.5, 0.0709], ["N", 0.1667, 0.8333, 0.0709], ["N", 0.0, 0.0, 0.0709], ["N", 0.1667, 0.3333, 0.0709], ["N", 0.3333, 0.6667, 0.0709], ["N", 0.3333, 0.1667, 0.0709], ["N", 0.5, 0.5, 0.0709], ["N", 0.6667, 0.8333, 0.0709], ["N", 0.5, 0.0, 0.0709], ["N", 0.6667, 0.3333, 0.0709], ["N", 0.8333, 0.6667, 0.0709], ["N", 0.8333, 0.1667, 0.0709], ["Ga", 0.0, 0.5, 0.1137], ["Ga", 0.1667, 0.8333, 0.1137], ["Ga", 0.0, 0.0, 0.1137], ["Ga", 0.1667, 0.3333, 0.1137], ["Ga", 0.3333, 0.6667, 0.1137], ["Ga", 0.3333, 0.1667, 0.1137], ["Ga", 0.5, 0.5, 0.1137], ["Ga", 0.6667, 0.8333, 0.1137], ["Ga", 0.5, 0.0, 0.1137], ["Ga", 0.6667, 0.3333, 0.1137], ["Ga", 0.8333, 0.6667, 0.1137], ["Ga", 0.8333, 0.1667, 0.1137], ["N", 0.1667, 0.6667, 0.1277], ["N", 0.3333, 1.0, 0.1277], ["N", 0.1667, 0.1667, 0.1277], ["N", 0.3333, 0.5, 0.1277], ["N", 0.5, 0.8333, 0.1277], ["N", 0.5, 0.3333, 0.1277], ["N", 0.6667, 0.6667, 0.1277], ["N", 0.8333, 1.0, 0.1277], ["N", 0.6667, 0.1667, 0.1277], ["N", 0.8333, 0.5, 0.1277], ["N", 0.0, 0.8333, 0.1277], ["N", 1.0, 0.3333, 0.1277], ["Ga", 0.1667, 0.6667, 0.1705], ["Ga", 0.3333, 1.0, 0.1705], ["Ga", 0.1667, 0.1667, 0.1705], ["Ga", 0.3333, 0.5, 0.1705], ["Ga", 0.5, 0.8333, 0.1705], ["Ga", 0.5, 0.3333, 0.1705], ["Ga", 0.6667, 0.6667, 0.1705], ["Ga", 0.8333, 1.0, 0.1705], ["Ga", 0.6667, 0.1667, 0.1705], ["Ga", 0.8333, 0.5, 0.1705], ["Ga", 0.0, 0.8333, 0.1705], ["Ga", 1.0, 0.3333, 0.1705], ["N", 0.0, 0.5, 0.1846], ["N", 0.1667, 0.8333, 0.1846], ["N", 0.0, 0.0, 0.1846], ["N", 0.1667, 0.3333, 0.1846], ["N", 0.3333, 0.6667, 0.1846], ["N", 0.3333, 0.1667, 0.1846], ["N", 0.5, 0.5, 0.1846], ["N", 0.6667, 0.8333, 0.1846], ["N", 0.5, 0.0, 0.1846], ["N", 0.6667, 0.3333, 0.1846], ["N", 0.8333, 0.6667, 0.1846], ["N", 0.8333, 0.1667, 0.1846], ["Ga", 0.0, 0.5, 0.2274], ["Ga", 0.1667, 0.8333, 0.2274], ["Ga", 0.0, 0.0, 0.2274], ["Ga", 0.1667, 0.3333, 0.2274], ["Ga", 0.3333, 0.6667, 0.2274], ["Ga", 0.3333, 0.1667, 0.2274], ["Ga", 0.5, 0.5, 0.2274], ["Ga", 0.6667, 0.8333, 0.2274], ["Ga", 0.5, 0.0, 0.2274], ["Ga", 0.6667, 0.3333, 0.2274], ["Ga", 0.8333, 0.6667, 0.2274], ["Ga", 0.8333, 0.1667, 0.2274], ["N", 0.1667, 0.6667, 0.2414], ["N", 0.3333, 1.0, 0.2414], ["N", 0.1667, 0.1667, 0.2414], ["N", 0.3333, 0.5, 0.2414], ["N", 0.5, 0.8333, 0.2414], ["N", 0.5, 0.3333, 0.2414], ["N", 0.6667, 0.6667, 0.2414], ["N", 0.8333, 1.0, 0.2414], ["N", 0.6667, 0.1667, 0.2414], ["N", 0.8333, 0.5, 0.2414], ["N", 0.0, 0.8333, 0.2414], ["N", 1.0, 0.3333, 0.2414], ["H", 0.3333, 1.0, 0.2637], ["H", 0.1667, 0.1667, 0.2637], ["H", 0.3333, 0.5, 0.2637], ["H", 0.5, 0.8333, 0.2637], ["H", 0.6667, 0.6667, 0.2637], ["H", 0.6667, 0.1667, 0.2637], ["H", 0.8333, 0.5, 0.2637], ["H", 0.0, 0.8333, 0.2637], ["H", 1.0, 0.3333, 0.2637], ["Al", 0.2591, 0.0817, 0.7162], ["O", 0.371, 0.0596, 0.8681], ["Ta", 0.2348, 0.8924, 0.8895], ["N", 0.2326, 0.7541, 0.8606], ["O", 0.4745, 0.5348, 0.6539], ["O", 0.6165, 0.4709, 0.7036], ["Al", 0.3048, 0.667, 0.719], ["Al", 0.1205, 0.6514, 0.7708], ["O", 0.6639, 0.7301, 0.8], ["O", 0.6638, 0.3245, 0.9624], ["O", 0.5536, 0.995, 0.9607], ["O", 0.0082, 0.2744, 0.7062], ["O", 0.822, 0.3952, 0.7109], ["O", 0.043, 0.0076, 0.9589], ["O", 0.831, 0.1993, 0.8613], ["Al", 0.4363, 0.5242, 0.8761], ["N", 0.5506, 0.133, 0.8108], ["O", 0.3004, 0.2326, 0.8047], ["Ta", 0.6498, 0.582, 0.7383], ["O", 0.0706, 0.738, 0.9128], ["O", 0.652, 0.3205, 0.8606], ["Al", 0.6581, 0.6229, 0.8296], ["O", 0.786, 0.0417, 0.8058], ["O", 0.0953, 0.9313, 0.7049], ["O", 0.3198, 0.6954, 0.9586], ["O", 0.4944, 0.2519, 0.9141], ["O", 0.4979, 0.442, 0.7584], ["Al", 0.3078, 0.4972, 0.6676], ["Ta", 0.1948, 0.0538, 0.7912], ["Al", 0.9684, 0.4548, 0.817], ["O", 0.8003, 0.4015, 0.8042], ["Al", 0.4771, 0.2415, 0.8777], ["O", 0.815, 0.922, 0.8579], ["O", 0.3342, 0.1718, 0.6525], ["Ta", 0.034, 0.3531, 0.937], ["Al", 0.8181, 0.3426, 0.8743], ["O", 0.067, 0.8641, 0.8606], ["O", 0.1658, 0.6863, 0.7035], ["Al", 0.0641, 0.7633, 0.7168], ["O", 0.5985, 0.8551, 0.9047], ["O", 0.5543, 0.4963, 0.9613], ["O", 0.8127, 0.7836, 0.75], ["O", 0.7124, 0.2028, 0.7606], ["Al", 0.141, 0.3953, 0.783], ["Ta", 0.493, 0.8396, 0.9376], ["O", 0.193, 0.332, 0.6524], ["N", 0.4755, 0.8645, 0.795], ["O", 0.5525, 0.9348, 0.8537], ["O", 0.9755, 0.5177, 0.6556], ["O", 0.6789, 0.0718, 0.7031], ["O", 0.8521, 0.9869, 0.7013], ["O", 0.7983, 0.8204, 0.6463], ["O", 0.811, 0.67, 0.8472], ["O", 0.2718, 0.6222, 0.6523], ["Al", 0.6252, 0.5791, 0.6746], ["O", 0.7426, 0.5591, 0.6513], ["O", 0.854, 0.727, 0.9617], ["O", 0.74, 0.52, 0.9224], ["O", 0.08, 0.7627, 0.7536], ["Ta", 0.8301, 0.3889, 0.7532], ["O", 0.1399, 0.2501, 0.9141], ["O", 0.2283, 0.2155, 0.7034], ["Al", 0.6356, 0.8505, 0.867], ["O", 0.553, 0.664, 0.8538], ["Ta", 0.8953, 0.858, 0.6831], ["Ta", 0.6415, 0.8637, 0.7191], ["O", 0.1648, 0.9982, 0.9144], ["O", 0.255, 0.474, 0.8704], ["O", 0.9111, 0.6823, 0.6941], ["Al", 0.1128, 0.7717, 0.8351], ["O", 0.8539, 0.3426, 0.9115], ["Ta", 0.5708, 0.1336, 0.6817], ["O", 0.4225, 0.1042, 0.7052], ["O", 0.8916, 0.2079, 0.9587], ["N", 0.6911, 0.73, 0.699], ["N", 0.7046, 0.9571, 0.756], ["O", 0.1363, 0.8062, 0.962], ["O", 0.2562, 0.0675, 0.7541], ["N", 0.0304, 0.3242, 0.8159], ["O", 0.4604, 0.8096, 0.706], ["O", 0.7715, 0.5268, 0.755], ["O", 0.855, 0.798, 0.9089], ["Al", 0.8919, 0.8193, 0.8694], ["O", 0.6165, 0.7728, 0.9587], ["Al", 0.156, 0.5681, 0.8742], ["Ta", 0.6931, 0.656, 0.9319], ["O", 0.1556, 0.8133, 0.6521], ["Al", 0.1808, 0.1363, 0.9365], ["Al", 0.8198, 0.486, 0.6782], ["O", 0.3347, 0.2153, 0.9603], ["Al", 0.4149, 0.4055, 0.7922], ["N", 0.9897, 0.4987, 0.9578], ["Al", 0.2022, 0.2888, 0.8768], ["Al", 0.1428, 0.6679, 0.9399], ["Al", 0.1664, 0.3212, 0.7211], ["Al", 0.5142, 0.3282, 0.9467], ["O", 0.5318, 0.5841, 0.9084], ["O", 0.0825, 0.1568, 0.8549], ["O", 0.2308, 0.925, 0.8124], ["O", 0.5325, 0.6878, 0.7459], ["Al", 0.4331, 0.6945, 0.7781], ["O", 0.1773, 0.3027, 0.758], ["O", 0.3511, 0.8597, 0.9159], ["Ta", 0.9259, 0.15, 0.8361], ["O", 0.1429, 0.5379, 0.9128], ["O", 0.2832, 0.6721, 0.757], ["O", 0.3848, 0.3403, 0.8715], ["Ta", 0.801, 0.8901, 0.7807], ["Al", 0.8123, 0.4265, 0.9392], ["Al", 0.8618, 0.15, 0.6902], ["O", 0.3381, 0.5172, 0.7942], ["O", 0.6717, 0.3062, 0.6593], ["Al", 0.1935, 0.1801, 0.6657], ["O", 0.8204, 0.1538, 0.6543], ["N", 0.0203, 0.4585, 0.7663], ["Al", 0.0189, 0.8433, 0.9377], ["O", 0.4937, 0.0038, 0.6533], ["O", 0.9787, 0.48, 0.8577], ["O", 0.2821, 0.5014, 0.7056], ["O", 0.0018, 0.994, 0.7933], ["O", 0.0327, 0.0284, 0.6562], ["Al", 0.6361, 0.3212, 0.8206], ["Ta", 0.4378, 0.9525, 0.8265], ["Al", 0.6428, 0.0505, 0.7842], ["O", 0.5628, 0.4435, 0.8167], ["O", 0.1709, 0.3818, 0.9634], ["O", 0.0759, 0.6408, 0.8088], ["Al", 0.1416, 0.663, 0.6655]]}, "definitions": "The barrier for holes is the channel's valence edge less the insulator's, and that for electrons is the insulator's conduction edge less the channel's. By our own rule, the glass's valence edge passes over one filled level for every 20 anions, which in oxides usually puts it 0.2 to 0.7 eV under the highest, and with nitrogen can put it further. Its conduction edge passes over up to as many empty levels that are spread over fewer than ten atoms.", "run_times": ["r²SCAN and HSE06 on the channel's crystal (4 atoms): 11 s on 16 vCPUs (Intel Xeon).", "melt, quench and vibrations of the glass with PET-MAD, 6 runs (117 atoms): 2,170 to 2,951 s each on 4 vCPUs (AMD EPYC).", "r²SCAN relaxation of the glass in the DFT code, 6 runs (117 atoms): 241 to 539 s each on 16 vCPUs (AMD EPYC, Intel Xeon).", "levels of the glass in the DFT code, once with HSE06 and twice with dielectric-dependent PBE0, 6 runs (117 atoms): 189 to 455 s each on 16 vCPUs (AMD EPYC).", "melt and quench of the insulator on the channel with PET-MAD, 10 runs (296 atoms): 775 to 1,943 s each on 16 vCPUs (AMD EPYC, Intel Xeon).", "r²SCAN relaxation of the stack in the DFT code, 10 runs (386 atoms): 310 to 658 s each on 16 vCPUs (AMD EPYC, Intel Xeon)."]}